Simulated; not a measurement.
{"formula": "NbCr2Si6", "space_group": "C222", "property": "altermagnetism and spin splitting", "method": {"name": "r²SCAN", "program": "dft", "known_error": "Its classing of a given order agreed with a second analysis for all 137 antiferromagnets in our tests, so it is as sure as the calculated order and structure."}, "notes": ["The remaining notes are on the crystal's structure and ground state.", "r²SCAN puts the magnetic metals Cr, Fe and Co too low in energy beside many of their compounds, so one that has been made can seem unstable, most of all where that element is among its competing phases.", "r²SCAN can give a metal moments that are too large, or that the real one lacks, and can choose the wrong order."], "caution": "The crystal's structure or ground state is in some doubt; see the notes after the results.", "values": {"is_altermagnet": false, "largest_spin_moment_within_a_sphere_μB": 0.68}, "structure": {"cell": {"a": 4.58, "b": 7.823, "c": 6.392}, "sites": [["Nb", "2a", 0, 0, 0], ["Cr", "4k", 0.25, 0.25, 0.6612], ["Si", "4g", 0, 0.335, 0], ["Si", "8l", 0.24, 0.4163, 0.34]], "relaxed_in": "r²SCAN", "starting_structure": "a guess, made by putting other elements into a known structure and scaling its cell"}, "ground_state": {"method": "r²SCAN", "program": "dft", "energy_above_hull_meV_per_atom": 87, "magnetic_order": "antiferromagnetic", "kind_of_order_is_decided_in_this_method": false}, "notes_on_the_results": {"notes": ["In the calculated order, spins are parallel out to 3.08 Å, and opposed in all of the Cr–Cr pairs at 4.42 Å and in all at 4.53 Å. The real crystal's pattern can be another.", "It isn't an altermagnet, since a translation takes one spin's atoms to the other's, which makes the two spins' bands the same at every k-point. None of the orders that were searched is one.", "The remaining notes are on the crystal's structure and ground state.", "The magnetic order is undecided, since the lowest states are too close to rank with confidence."]}}